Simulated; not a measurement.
{"formula": "Mn3Ru", "space_group": "Cmcm", "property": "relaxed structure and formation energy", "method": {"name": "r²SCAN", "program": "dft", "known_error": "On magnetic metals in our tests, it missed measured formation enthalpies by 0.08 eV per atom and volumes by 2% on average. Its competing phases and elements may have used any of our builds. Put on one zero, their energies agreed within 0.13 meV per atom in nine of ten, but about one magnetic run in fifty ended in another state."}, "notes": ["A learned potential took the relaxation's first steps, and DFT finished it. No distortion of lower symmetry was looked for, except any that an order of spins or orbitals brings, so the crystal may be unstable against one.", "The hull is built from a list of measured and predicted phases of these elements, in the same method. Most of those were relaxed by a learned potential and then loosely by DFT, which in a few left the potential's cell as it was.", "In our tests the cohesive energies of 22 transition metals missed by 0.4 eV per atom on average, and a compound carries its elements' errors in proportion.", "The states at the Fermi level are averaged over about 0.1 eV.", "A label such as Mn1 counts that element's sites, in the structure's order.", "The formation energy is relative to antiferromagnetic δ-Mn (lower in r²SCAN than its usual form) and hcp Ru.", "r²SCAN can give a metal moments that are too large, or that the real one lacks, and can choose the wrong order.", "r²SCAN's large moments on Mn made several metals' volumes over 5% too large in our tests."], "caution": "Some of these results are doubtful; see the notes after them.", "values": {"formation_energy_eV_per_atom": -0.132, "energy_above_hull_meV_per_atom": 19, "cohesive_energy_eV_per_atom": 4.13, "band_gap_eV": 0.0, "states_at_fermi_level_per_eV_per_atom": 0.62, "unenhanced_sommerfeld_coefficient_mJ_per_K2_per_mol_of_atoms": 1.45, "density_g_per_cm3": 7.96, "volume_Å3_per_atom": 13.88, "magnetic_order": "ferrimagnetic", "kind_of_order_is_decided_in_this_method": true, "net_moment_μB_per_formula_unit": 3.9, "dimensions_of_bonding": 3, "is_polar": false, "nearest_neighbours_Å": {"Mn–Mn": 2.58, "Mn–Ru": 2.61}, "neighbours": {"Mn1": "8 Mn (2 at 2.58, 4 at 2.64 and 2 at 2.74 Å) and 4 Ru (2 at 2.81 and 2 at 2.85 Å) [anticuboctahedron]", "Mn2": "8 Mn at 2.58 to 2.91 Å and 4 Ru (1 at 2.61, 2 at 2.64 and 1 at 2.70 Å) [anticuboctahedron]", "Ru": "12 Mn at 2.61 to 2.85 Å [anticuboctahedron]"}, "shortest_distances_of_other_pairs_Å": {"Ru–Ru": 3.33}, "lowest_mixture_of_other_formulas": [{"formula": "MnRu", "space_group": "Pm-3m", "share_of_atoms": 0.5, "formation_energy_eV_per_atom": -0.122, "structure_is_by_analogy": true}, {"formula": "Mn", "share_of_atoms": 0.5}], "energy_above_that_mixture_meV_per_atom": -71}, "structure": {"cell": {"a": 5.679, "b": 8.98, "c": 4.354}, "sites": [["Mn", "4c", 0, 0.1618, 0.25], ["Mn", "8g", 0.2438, 0.8989, 0.25], ["Ru", "4c", 0, 0.6404, 0.25]], "relaxed_in": "r²SCAN", "before_relaxation": {"source": "a calculated one, made by putting other elements into a structure from the Materials Project or the Crystallography Open Database and relaxing it with the learned potential PET-OMat", "space_group": "P6_3/mmc", "cell": {"a": 5.093, "c": 4.064}, "sites": [["Mn", "6h", 0.8379, 0.6758, 0.25], ["Ru", "2c", "1/3", "2/3", 0.25]]}}, "notes_on_the_results": {"notes": ["The crystal's relaxation began in space group P6_3/mmc with 8 atoms in the primitive cell, and didn't keep that symmetry.", "The crystal lies 19 meV per atom above another structure of this formula, one from our own calculations in space group P4/mmm. That structure has a formation energy of −0.151 eV per atom and 13.9 Å³ per atom, and is listed with 4 atoms in its primitive cell. On its own mesh of k-points, that structure's gap is zero in r²SCAN.", "A non-collinear magnetic order, of which none was calculated, is likely to be lower."]}, "run_times": {"relaxation_and_ground_state": ["The learned potential PET-OMat, first guess at the structure, which DFT may not use (8 atoms): 10 s on 4 vCPUs (Intel Xeon).", "r²SCAN single point, 28 runs: from 7 s (8 atoms, 640 k-points, light settings) to 2.0 min (8 atoms, 640 k-points, spin-polarised, light settings) on 4 vCPUs, summing to 13 min.", "r²SCAN single point, 3 runs (16 atoms, spin-polarised, light settings): from 11 s (245 k-points) to 23 s (288 k-points) on 16 vCPUs (AMD EPYC), summing to 51 s.", "r²SCAN relaxation, 5 runs (spin-polarised): from 17 s (8 atoms, 576 k-points, 7 steps) to 2.2 min (8 atoms, 441 k-points, 7 steps) on 4 vCPUs, summing to 6.2 min.", "r²SCAN relaxation, 2 runs (spin-polarised): 13 s (8 atoms, 360 k-points, 4 steps) and 14 s (16 atoms, 180 k-points, 3 steps) on 16 vCPUs.", "r²SCAN relaxation, 5 runs (spin-polarised): from 3 s (16 atoms, 180 k-points, 3 steps) to 6 s (8 atoms, 576 k-points, 8 steps) on one H100 GPU, summing to 22 s.", "r²SCAN single point (8 atoms, 640 k-points, spin-polarised, light settings): 2.9 min on 4 vCPUs (AMD EPYC).", "r²SCAN single point (8 atoms, 640 k-points, spin-polarised, light settings): 77 s on one H100 GPU.", "r²SCAN single point (8 atoms, 640 k-points, spin-polarised, light settings): 1.7 min on 16 vCPUs (AMD EPYC).", "r²SCAN single point, with its SCF unconverged, 2 runs (8 atoms, 640 k-points, spin-polarised, light settings): 8.6 to 8.9 min each on 4 vCPUs (AMD EPYC).", "r²SCAN single point with band energies (8 atoms, 768 k-points, bands at 332 k-points, spin-polarised): 25 s on 16 vCPUs (Intel Xeon).", "Together these used 3.6 vCPU-hours and 99 s of an H100."]}}